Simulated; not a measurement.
{"formula": "RbTlFe2Br8", "space_group": "P-1", "property": "relaxed structure and formation energy", "method": {"name": "r²SCAN+U+rVV10 (U = 2.5 eV on Fe)", "program": "our DFT code", "known_error": "On oxides and halides with a U in our tests, it missed measured formation enthalpies by 0.03 eV per atom and volumes by 2% on average. Its competing phases and elements may have used any of our builds. Put on one zero, their energies agreed within 0.13 meV per atom in nine of ten, but about one magnetic run in fifty ended in another state."}, "notes": ["A learned potential took the relaxation's first steps, and DFT finished it. No distortion of lower symmetry was looked for, except any that an order of spins or orbitals brings, so the crystal may be unstable against one.", "The values with spin–orbit coupling rest on a further run, with no atom moved and the spins started along c. All the others leave it out. In our tests on six compounds, our DFT code and VASP differed by 0.01 eV per atom on average in the coupling's effect on the formation energy.", "The hull is built from a list of measured and predicted phases of these elements, in the same method. Most of those were relaxed by a learned potential and then loosely by DFT, which in a few left the potential's cell as it was.", "The energies of the metals with a U, and of O₂, F₂ and Cl₂, each have a shift that is fitted to measured formation enthalpies.", "A label such as Br1 counts that element's sites, in the structure's order.", "The formation energy is relative to bcc Rb, hcp Tl, Fe's fitted energy and solid Br₂.", "Our list of phases has no other structure of this formula, so none was compared.", "Its gap is called direct or indirect in the zone of the magnetic cell, which is twice as large as the crystal's primitive cell and folds its bands.", "In our tests on five chlorides and bromides, the gap in r²SCAN with a U was up to 1.5 eV too narrow.", "r²SCAN+U+rVV10 can choose the wrong magnetic order, or give one to a crystal that really has none."], "structure": {"cell": {"a": 6.22, "b": 6.567, "c": 11.11, "alpha": 89.44, "beta": 88.86, "gamma": 71.12}, "sites": [["Rb", "1a", 0, 0, 0], ["Tl", "1b", 0, 0, 0.5], ["Fe", "2i", 0.4781, 0.4177, 0.2554], ["Br", "2i", 0.1305, 0.6293, 0.7437], ["Br", "2i", 0.2724, 0.7891, 0.2543], ["Br", "2i", 0.3998, 0.2631, 0.4355], ["Br", "2i", 0.4111, 0.2618, 0.0759]], "relaxed_in": "r²SCAN+U+rVV10 (U = 2.5 eV on Fe)", "before_relaxation": {"source": "a calculated one from the Alexandria database", "space_group": "C2/m", "cell": {"a": 11.558, "b": 7.935, "c": 11.026, "beta": 93.11}, "sites": [["Rb", "2a", 0, 0, 0], ["Tl", "2c", 0, 0, 0.5], ["Fe", "4i", 0.4054, 0, 0.7418], ["Br", "4i", 0.2892, 0, 0.5609], ["Br", "4i", 0.3044, 0, 0.9209], ["Br", "8j", 0.0269, 0.2583, 0.742]]}}, "values": {"formation_energy_eV_per_atom": -0.928, "energy_above_hull_meV_per_atom": 37, "band_gap_eV": 2.17, "gap_is_direct": false, "least_direct_gap_eV": 2.19, "density_g_per_cm3": 4.03, "volume_Å3_per_atom": 35.78, "magnetic_order": "antiferromagnetic", "kind_of_order_is_decided_in_this_method": true, "net_moment_μB_per_formula_unit": 0.0, "formation_energy_with_spin_orbit_eV_per_atom": -0.91, "band_gap_with_spin_orbit_eV": 2.12, "dimensions_of_bonding": 3, "is_polar": false, "nearest_neighbours_Å": {"Fe–Br": 2.35, "Tl–Br": 3.26, "Rb–Br": 3.37}, "neighbours": {"Rb": "8 Br at 3.37 to 3.67 Å", "Tl": "8 Br at 3.26 to 3.65 Å", "Fe": "4 Br (2 at 2.35 and 2 at 2.36 Å) [FeBr₄ tetrahedron, angles 106 to 116°]", "Br1 and Br2": "1 Fe at 2.35 to 2.36 Å, 1 Tl at 3.26 to 3.55 Å and 1 Rb at 3.37 to 3.67 Å", "Br3": "1 Fe at 2.35 Å and 2 Tl at 3.52 and 3.65 Å", "Br4": "1 Fe at 2.36 Å and 2 Rb at 3.59 and 3.63 Å"}, "lowest_mixture_of_other_formulas": [{"formula": "Rb3Fe2Br9", "space_group": "P6_3/mmc", "share_of_atoms": 0.389, "formation_energy_eV_per_atom": -1.287, "structure_is_by_analogy": true}, {"formula": "FeBr2", "space_group": "P-3m1", "share_of_atoms": 0.25, "formation_energy_eV_per_atom": -0.838, "structure_is_from": "the Materials Project"}, {"formula": "TlBr3", "space_group": "C2/m", "share_of_atoms": 0.222, "formation_energy_eV_per_atom": -0.577, "structure_is_by_analogy": true}, {"formula": "TlFeBr3", "space_group": "Pnma", "share_of_atoms": 0.139, "formation_energy_eV_per_atom": -0.907, "structure_is_from": "the Materials Project"}], "energy_above_that_mixture_meV_per_atom": 37}, "notes_on_the_results": {"notes": ["The crystal's relaxation began in space group C2/m with 12 atoms in the primitive cell, and didn't keep that symmetry.", "Through its 8 Br, Tl shares edges with 2 Tl and 2 Fe, and corners with 4 Fe. Through its 4 Br, Fe shares an edge with 1 Tl, and corners with 2 Tl. That count leaves out Rb.", "Occupations of the d shells' natural orbitals, out of 1 for each spin, with U = 2.5 eV on Fe: Fe, majority 1.00 × 5 and minority 0.29, 0.27, 0.25, 0.12 × 2."]}, "run_times": {"relaxation_and_ground_state": ["The learned potential PET-OMat, first guess at the structure, which DFT may not use (12 atoms): 9 s on 4 vCPUs (AMD EPYC).", "Our DFT code, r²SCAN+U+rVV10 single point, 8 runs (12 atoms): from 16 s (30 k-points, light settings) to 30 s (24 k-points, spin-polarised) on 4 vCPUs (Intel Xeon), summing to 2.9 min.", "Our DFT code, r²SCAN+U+rVV10 single point, 30 runs (spin-polarised, light settings): from 6 s (12 atoms, 64 k-points) to 64 s (24 atoms, 54 k-points) on 16 vCPUs, summing to 8.1 min.", "Our DFT code, r²SCAN+U+rVV10 relaxation, 6 runs (spin-polarised): from 12 s (12 atoms, 24 k-points, 8 steps) to 2.7 min (24 atoms, 64 k-points, 8 steps) on 16 vCPUs, summing to 5.4 min.", "Our DFT code, r²SCAN+U+rVV10 single point with band energies, 4 runs (24 atoms, spin-polarised): from 12 s (8 k-points, bands at 15 k-points) to 2.0 min (64 k-points, bands at 85 k-points) on 16 vCPUs, summing to 3.8 min.", "Our DFT code, r²SCAN+U+rVV10+SOC single point with band energies (24 atoms, 8 k-points, bands at 15 k-points): 1.9 min on 16 vCPUs (Intel Xeon).", "Together these used 5.3 vCPU-hours."]}}